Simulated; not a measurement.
{"formula": "C19H13BrO3S", "space_group": "P-1", "property": "point defect", "of": {"defect": "Br vacancy"}, "method": {"name": "HSE06 supercell at one k-point, with the atoms held where r²SCAN+rVV10 left them after a search in PBEsol, and corrected for its size", "program": "VASP 6.6.1, with our DFT code for the band gap and the permittivities, and pydefect 0.10.1 for the correction", "known_error": "Seven anion vacancies' levels were 0.5 eV from measured ones on average."}, "notes": ["Charges from +3 to −1 were calculated, in a supercell of 148 atoms whose images lie 11.6 Å apart. There, at one mean-value k-point, away from Γ, VASP relaxed eight defect structures with PBEsol, and then, with r²SCAN+rVV10, the best at each charge that the defect held. A relaxation stops, often at its first step in the second functional, once it is predicted to gain under 4 meV more in the first or 8 meV in the second, and that gain is counted. One that runs out of steps may have up to 50 meV left. The size correction (after Kumagai and Oba) uses a static permittivity of 2.8 to 3.9 by axis.", "The remaining notes are on the crystal's structure and ground state.", "In a crystal of molecules, the gap in r²SCAN+rVV10 was typically 35 to 45% narrower than by G₀W₀ in our tests."], "caution": "Some of these results are doubtful; see the notes after them.", "structure": {"cell": {"a": 6.767, "b": 10.85, "c": 11.089, "alpha": 109.08, "beta": 103.18, "gamma": 91.89}, "sites": [["C", "2i", 0.0184, 0.2287, 0.4026], ["C", "2i", 0.1022, 0.1244, 0.4335], ["C", "2i", 0.1275, 0.3526, 0.4481], ["C", "2i", 0.1948, 0.1844, 0.9051], ["C", "2i", 0.1905, 0.3677, 0.8227], ["C", "2i", 0.2157, 0.1342, 0.0056], ["C", "2i", 0.2141, 0.321, 0.9301], ["C", "2i", 0.2123, 0.4989, 0.8425], ["C", "2i", 0.2583, 0.221, 0.1365], ["C", "2i", 0.2572, 0.4096, 0.064], ["C", "2i", 0.2566, 0.5835, 0.973], ["C", "2i", 0.2795, 0.355, 0.1649], ["C", "2i", 0.2762, 0.5469, 0.0838], ["C", "2i", 0.3023, 0.1442, 0.5092], ["C", "2i", 0.3134, 0.6715, 0.1922], ["C", "2i", 0.3176, 0.7694, 0.1388], ["C", "2i", 0.3264, 0.3724, 0.5253], ["C", "2i", 0.3493, 0.9142, 0.1909], ["C", "2i", 0.4138, 0.2677, 0.554], ["H", "2i", 0.0165, 0.0281, 0.398], ["H", "2i", 0.062, 0.4322, 0.4211], ["H", "2i", 0.1632, 0.119, 0.8033], ["H", "2i", 0.1528, 0.2964, 0.7235], ["H", "2i", 0.1988, 0.0288, 0.9835], ["H", "2i", 0.1953, 0.5376, 0.7628], ["H", "2i", 0.2023, 0.9538, 0.1872], ["H", "2i", 0.2741, 0.1829, 0.2169], ["H", "2i", 0.3099, 0.4197, 0.2661], ["H", "2i", 0.37, 0.0618, 0.5292], ["H", "2i", 0.4128, 0.4686, 0.5603], ["H", "2i", 0.4265, 0.9481, 0.1293], ["H", "2i", 0.4397, 0.9528, 0.2924], ["O", "2i", 0.228, 0.602, 0.3802], ["O", "2i", 0.2526, 0.8382, 0.402], ["O", "2i", 0.2828, 0.7166, 0.0065], ["S", "2i", 0.3256, 0.7112, 0.3598], ["Br", "2i", 0.2482, 0.7976, 0.7089]], "relaxed_in": "r²SCAN+rVV10", "starting_structure": "a measured one from the Crystallography Open Database"}, "values": {"host_band_gap_eV": 3.52, "stable_charges": [0, -1], "transition_levels": [{"charges": "0/-1", "above_valence_band_eV": 2.93, "below_conduction_band_eV": 0.59}]}, "ground_state": {"method": "r²SCAN+rVV10", "program": "our DFT code", "energy_above_hull_meV_per_atom": 237, "magnetic_order": "none"}, "notes_on_the_results": {"notes": ["VASP then ran HSE06 on two of the defect's structures and on the perfect cell, with the atoms held. Those are the states that were stable in r²SCAN or might become so, and the hybrid hasn't tested any other charge. The valence-band top is the perfect cell's highest level, moved by r²SCAN's step from its k-point to the true top, and the gap of 3.5 eV is HSE06's by our DFT code.", "As the Fermi level rises through the gap, the defect's charge goes from 0 to −1. (0/−1) lies 2.93 eV above the valence-band top and 0.59 eV below the conduction-band bottom. No positive state was found to be stable in the gap.", "Counting from the valence-band top, the study from r²SCAN+rVV10's energies, in the same gap, has (0/−1) at 2.91 eV.", "At a charge of 0, with one unpaired electron and 75% of the atoms' spin on one C, its nearest C (at first 1.89 Å away) moves by under 0.05 Å on average. At a charge of −1, its nearest C (at first 1.89 Å away) moves about 0.2 Å inwards.", "HSE06 often makes so wide a gap too narrow, by a few tenths of an eV or, in the widest, by over 2 eV, so levels may lie further from one edge or both than is given, and one just inside the true gap may be missed."]}, "run_times": {"this_property": ["Our DFT code, r²SCAN single point, 2 runs (74 atoms): 19 s (16 k-points) and 40 s (60 k-points) on 16 vCPUs (Intel Xeon).", "Our DFT code, r²SCAN single point with band energies, 3 runs (74 atoms): from 35 s (16 k-points, bands at 15 k-points) to 62 s (16 k-points, bands at 77 k-points) on 16 vCPUs (Intel Xeon), summing to 2.3 min.", "Our DFT code, HSE06 single point with band energies (74 atoms, 12 k-points, bands at 1 k-point): 4.8 min on 32 vCPUs (Intel Xeon).", "Our DFT code, r²SCAN DFPT Γ-point phonons, permittivity and Born charges with their ground state (74 atoms, 36 k-points, further k-points of its own for the field's response): 12 min on 16 vCPUs (Intel Xeon).", "pydefect, finite-size charge corrections, 9 runs: 2 to 3 s each on 4 vCPUs, summing to 24 s.", "Its runs, timed or not, include those on the perfect crystal, and the semilocal search for the defect's structures."]}}